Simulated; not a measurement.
{"fragment": "Co(Me-amd)2", "formula": "CoC8H18N4", "abbreviations": {"Me-amd": "N,N'-dimethylacetamidinate, C4H9N2"}, "face": "CoSi₂(110)", "about": "Part of a network of reactions for the thermal atomic layer deposition of CoSi2 on itself. The slab was cut from the crystal at rev-vdW-DF2's lattice (a = 5.349 Å), and is 7.6 Å thick, with its lowest 60% of atoms held and Co and Si outermost. In rev-vdW-DF2 its surface energy is 16% above that of the lowest face that was tried, (111), at chemical potentials midway between those of the film's equilibria with its two neighbouring solids. In rev-vdW-DF2's tests of this slab with Cl, CO and an adatom, a finer k-mesh than the energies' moved an energy of adsorption by up to 0.03 eV (1.8%), a wider cell (where the site was the same) by 0.02 eV (1.3%), and more held layers by 0.03 eV (1.8%), where the percentages are of those energies' mean size.", "method": "Plane-wave PAW DFT. rev-vdW-DF2 made the structures and vibrations, from starts that learned potentials proposed, and r²SCAN+rVV10, optB88-vdW and RPBE are single points on those structures. optB88-vdW is close kin to rev-vdW-DF2, so their agreement shows little, and RPBE has no dispersion, so it binds large fragments too weakly. A star marks what is adsorbed. Each fragment is alone in its cell on a clean face, where a film that grows is crowded and rough. Energies are electronic, with no zero-point energy unless they say so. The slab is Co40Si80, with its lowest 72 atoms held, in a cell of 1.62 nm² by 25 Å, with a dipole correction. Its k-mesh is 2×2 shifted for structures and 2×2 shifted for energies, which are extrapolated from a Gaussian smearing of 0.2 eV. Each energy had a search for lower electronic states. rev-vdW-DF2's also tested for a magnet, and the other methods have spin only where it found one. Free molecules and solids were relaxed in rev-vdW-DF2 too, in cells and meshes of their own, and each method has one cutoff for them and the slab. Atoms count as bonded within 1.22 times the sum of their covalent radii plus 0.1 Å, and hollows of different stacking aren't told apart. Wavenumbers are with the slab held still, so by the reduced mass the stretch of a bond to one of its atoms is too low, by up to about half where that atom is much the lighter.", "search": "The learned potential PET-MAD relaxed 112 starts, which were made by bringing the free molecule down onto the face, and as that could put its centre on the slab, 72 more that were docked. It then tried 96 changes to the lowest. Another learned potential relaxed 144 more starts. DFT relaxed 4 of the proposed structures.", "known_errors": ["Against 9 binding energies of H, O and small molecules on Ru, Rh and Ir, derived from measurements, the mean absolute error was 0.33 eV (29% of the mean size) in rev-vdW-DF2, 0.49 (43%) in r²SCAN+rVV10, 0.33 (29%) in optB88-vdW and 0.29 (25%) in RPBE. In rev-vdW-DF2, all of them were too strong. RPBE's error is mostly that of NH₃ and two alkanes, which it binds too weakly or not at all. In rev-vdW-DF2, 7 differences between them of over 0.2 eV (0.61 on average) were 25% off, and 100% had the right sign. So rev-vdW-DF2 missed our pass mark (0.2 eV and 25%, with differences under 50% off and 85% right in sign). Trends between faces are barely tested. No measured case had a halogen, a precursor or a large ligand, or was on Mo or a compound.", "In all 26 whole reactions that were checked against tabulated enthalpies (of metal halides, carbonyls and RuO₄), all four methods put the way from the gaseous precursor to the film too far uphill, by a mean 1.6 to 1.9 eV a molecule (47% to 57% of the mean size). Their spread doesn't show this error, and how it's shared among the steps is unknown.", "A random 75 early fragments were searched again, about three times as hard and from another seed. In rev-vdW-DF2 that found a state over 0.1 eV lower (3% of a mean formation energy) in 6 of them, by at most 0.8 eV. The larger ones among them had had about 50 to 65 starts on PET-MAD, where later ones have 112."], "adsorption_energy_eV": {"reaction": "Co(Me-amd)2(g) → Co(Me-amd)2*", "unpaired_electrons_in_the_gas": 1, "rev-vdW-DF2": -3.51, "r²SCAN+rVV10": -3.77, "optB88-vdW": -3.5, "RPBE": -0.51, "range": "3.26 eV, 116% of their mean size (0.27 eV without RPBE)", "signs": "agree"}, "formation_energy_eV": {"reaction": "Co(solid) + 8 CH4(g) + 4 NH3(g) → Co(Me-amd)2* + 13 H2(g)", "rev-vdW-DF2": 7.13, "r²SCAN+rVV10": 8.07, "optB88-vdW": 6.87, "RPBE": 11.74, "range": "4.87 eV, 58% of their mean size (1.20 eV without RPBE)", "signs": "agree"}, "desorption": {"about": "Whole, by detailed balance with an ideal gas, assuming that every collision sticks with no barrier, on 15 sites a nm². It may react sooner. The adsorbate's atoms vibrate harmonically on a rigid slab, with imaginary modes and those under 50 cm⁻¹ raised to that, which understates the entropy of what is loosely bound.", "°C": [200, 300, 400], "rev-vdW-DF2_zero_point_change_on_adsorbing_eV": 0.1, "free_energy_of_adsorption_at_10_Pa_eV": {"rev-vdW-DF2": [-1.46, -1.04, -0.62], "r²SCAN+rVV10": [-1.72, -1.29, -0.88], "optB88-vdW": [-1.44, -1.02, -0.6]}, "log10_rate_constant_per_s": {"rev-vdW-DF2": [-11.8, -5.4, -1.0], "r²SCAN+rVV10": [-14.6, -7.7, -2.9], "optB88-vdW": [-11.7, -5.3, -0.9], "range": [2.9, 2.4, 2.0]}, "unbound_at_this_structure_or_too_weakly_bound_for_a_rate_in": ["RPBE"]}, "in_rev-vdW-DF2": {"bonded": "Co to 1 Co and 1 Si; N to 1 Si (×2); C to 1 Co; N to 1 Co", "bonds_to_the_slab_Å": {"Co1–Si(s)": [2.34], "Co1–Co(s)": [2.65], "N6–Si(s)": [1.91], "C7–Co(s)": [2.0], "N12–Si(s)": [1.88], "N27–Co(s)": [2.02]}, "own_bonds_Å": {"Co1–N6": 2.08, "C2–N6": 1.48, "N6–C7": 1.51, "C7–C8": 1.52, "Co1–N12": 1.93, "C7–N12": 1.52, "N12–C13": 1.47, "Co1–N21": 1.94, "C17–N21": 1.45, "N21–C22": 1.3, "C22–C23": 1.49, "Co1–N27": 2.0, "C22–N27": 1.4, "N27–C28": 1.47}, "bader_charge_e": -1.2, "bader_charges_e": {"Co1": 0.67, "C2": 0.29, "N6": -1.26, "C7": 0.32, "C8": 0.02, "N12": -1.25, "C13": 0.3, "C17": 0.34, "N21": -1.16, "C22": 0.96, "C23": 0.01, "N27": -1.05, "C28": 0.31}, "work_function_eV": {"clean": 5.1, "with_it": 3.65}, "d_band_centre_of_the_bonded_atoms_when_clean_eV": -1.16, "largest_move_of_a_slab_atom_Å": 0.24, "wavenumbers_cm-1": "65 76 99 101 117 135 144 156 157 169 185 204 212 243 251 260 268 275 286 298 328 332 336 344 359 367 379 419 481 512 524 548 552 603 644 711 756 778 918 977 996 1005 1025 1042 1055 1078 1083 1086 1090 1099 1103 1122 1127 1148 1164 1278 1344 1347 1380 1382 1388 1390 1409 1410 1413 1418 1419 1421 1428 1434 1440 1443 1445 1455 1602 2894 2895 2899 2913 2915 2939 2954 2962 2973 2979 2988 3002 3004 3008 3016 3027 3032 3038", "poses_and_their_eV_above_it_on_the_structures_mesh": [["Co to 1 Co and 1 Si; N to 1 Si (×2); C to 1 Co; N to 1 Co", 0.0], ["Co to 2 Co and 2 Si; N to 1 Co (×2)", 0.03], ["Co to 1 Co and 2 Si; N to 1 Co (×2); C to 1 Si; N to 1 Si (×2)", 0.07], ["Co to 1 Si; N to 1 Co (×2)", 0.23]], "structure_Å": "Co1 0.00 0.00 1.76; C2 -0.38 -2.67 2.76; H3 -1.43 -2.83 2.49; H4 -0.34 -2.03 3.66; H5 0.05 -3.65 3.00; N6 0.30 -2.05 1.60; C7 1.80 -1.84 1.72; C8 2.46 -2.52 2.91; H9 2.31 -3.61 2.84; H10 2.06 -2.17 3.88; H11 3.54 -2.35 2.89; N12 1.90 -0.32 1.72; C13 2.71 0.32 2.77; H14 2.26 0.17 3.77; H15 3.74 -0.07 2.77; H16 2.76 1.40 2.55; C17 0.50 2.77 3.24; H18 -0.15 3.60 3.55; H19 1.12 2.46 4.10; H20 1.18 3.14 2.45; N21 -0.26 1.65 2.74; C22 -1.56 1.52 2.85; C23 -2.53 2.39 3.57; H24 -2.20 3.44 3.57; H25 -3.51 2.34 3.06; H26 -2.66 2.07 4.61; N27 -1.92 0.35 2.19; C28 -2.88 -0.48 2.94; H29 -2.49 -0.72 3.94; H30 -3.08 -1.41 2.39; H31 -3.84 0.05 3.04; Co(s) -2.04 0.61 0.19; Si(s) 0.15 1.46 -0.06; Si(s) 0.31 -3.13 0.03; Co(s) 2.55 -2.47 -0.02; Si(s) 2.57 -0.14 -0.02"}, "doubts": ["Some of these results are doubtful; see the notes after them."], "notes_on_the_results": {"doubts": ["Each method takes the free molecule at its own lowest spin, with 1 unpaired electron in rev-vdW-DF2, but 3 in r²SCAN+rVV10. On the surface they all began from rev-vdW-DF2's spin, so one that favours another may bind it too weakly, by up to several tenths of an eV."]}, "run_times": ["a search for a fragment's poses with the learned potential PET-MAD (151 atoms): 4,709 s on 16 vCPUs (AMD EPYC).", "relaxations with a learned potential, and not DFT (151 atoms): 65 s on one shared H100.", "rev-vdW-DF2 relaxation of a slab, 5 runs (120 to 151 atoms): 55 to 906 s each on 16 vCPUs (AMD EPYC, Intel Xeon).", "rev-vdW-DF2 single point on a slab, with a search for lower electronic states, 4 runs (120 to 151 atoms): 35 to 875 s each on 16 vCPUs (AMD EPYC, Intel Xeon).", "r²SCAN+rVV10 single point on a slab, with a search for lower electronic states, 2 runs (120 to 151 atoms): 216 to 339 s each on 16 vCPUs (AMD EPYC, Intel Xeon).", "optB88-vdW single point on a slab, with a search for lower electronic states, 2 runs (120 to 151 atoms): 44 to 109 s each on 16 vCPUs (AMD EPYC, Intel Xeon).", "RPBE single point on a slab, with a search for lower electronic states, 2 runs (120 to 151 atoms): 92 to 118 s each on 16 vCPUs (Intel Xeon).", "rev-vdW-DF2 force constants of an adsorbate by finite differences in the DFT code, 6 runs (151 atoms): 818 to 2,511 s each on 16 vCPUs (AMD EPYC, Intel Xeon)."]}